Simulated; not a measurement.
{"formula": "NaYbAs2O7", "space_group": "C2", "property": "orbital make-up of the electronic states", "method": {"name": "r²SCAN, with Löwdin's projections of the states", "program": "our DFT code", "known_error": "In our tests on 61 crystals, our DFT code and VASP agreed within 0.05 eV on a centre and 1 point on a share nine times in ten, but another choice of orbitals often changes a share by 10 to 60% of itself, and typically moves a centre by 0.1 eV, or by 0.3 for an early metal's d and 0.7 for a metal's p."}, "notes": ["Our DFT code projects the states on free atoms' orbitals, made orthogonal by Löwdin's method, and our own script averages over energy, so counts and shares are approximate.", "A shell's centre is the mean energy of the middle 80% of its filled states, over all its element's atoms, and its marks are the means around their 10% and 90% points. Its count includes its share of the bonds, so a formally empty shell has one too.", "What a shell has below the lowest energy that is counted, as in the 2s bands of N, O and F, is left out, so its count can be short.", "Energies are from the valence-band top, and states are counted down to −12 eV, or −17 for As 4s. A shell may have gaps between its marks, so its centre is a mean and needn't be a level. Weight in a distant band can pull a mark far out, and the centre too.", "The shares of the highest filled and the lowest empty state are means over any states that are degenerate with them. Those within 0.3 eV can differ, since a flatter band nearby can outweigh that state.", "The rest of the states lies in shells that aren't named, such as most elements' outer s, or in no orbital, as between the atoms. Most metals' empty p shells aren't projected on, so their neighbours' counts and shares take in part of that weight.", "The d shell of Yb is wide enough to take in part of the neighbours' states, so its weight in the filled states can be too high.", "These states are calculated without spin–orbit coupling, which would split Yb 4f.", "The remaining notes are on the crystal's structure and ground state.", "r²SCAN binds trivalent Yb too weakly, by about 0.6 eV for each Yb atom beyond its usual error, and divalent YbCl₂ by 0.4, in our tests against measurement. It also puts Yb's filled 4f levels too high, which narrows the gap of a compound of divalent Yb or closes it.", "Beside the open 4f shell of trivalent Ce, Eu or Yb, the gap in r²SCAN usually opens at the 4f levels, and was 4 to 8 times too narrow in our tests on five oxides.", "With spin–orbit coupling a gap in r²SCAN is usually too narrow, so it needn't be nearer the real one than the gap without.", "r²SCAN can choose the wrong magnetic order, or give one to a crystal that really has none."], "caution": "The crystal's structure or ground state is in some doubt; see the notes after the results.", "structure": {"cell": {"a": 7.065, "b": 9.067, "c": 4.939, "beta": 102.31}, "sites": [["Na", "2a", 0, 0, 0], ["Yb", "2a", 0, 0.6154, 0], ["As", "4c", 0.2132, 0.2869, 0.4152], ["O", "2b", 0, 0.2192, 0.5], ["O", "4c", 0.1263, 0.7992, 0.2847], ["O", "4c", 0.1759, 0.4484, 0.2529], ["O", "4c", 0.244, 0.6507, 0.7919]], "relaxed_in": "r²SCAN", "starting_structure": "a calculated one from the Alexandria database"}, "values": {"filled_shells": {"Yb 5d": {"electrons_per_atom": 1.2, "centre_eV": -3.23, "lower_mark_eV": -6.1, "upper_mark_eV": -1.5}, "Yb 4f": {"electrons_per_atom": 13.0, "centre_eV": -1.25, "lower_mark_eV": -2.4, "upper_mark_eV": -0.2}, "As 4s": {"electrons_per_atom": 0.5, "centre_eV": -8.78, "lower_mark_eV": -10.0, "upper_mark_eV": -7.0}, "As 4p": {"electrons_per_atom": 1.2, "centre_eV": -4.99, "lower_mark_eV": -7.1, "upper_mark_eV": -2.9}, "O 2p": {"electrons_per_atom": 5.0, "centre_eV": -2.6, "lower_mark_eV": -6.0, "upper_mark_eV": -0.9}}, "shares_within_0.3_eV_of_the_valence_band_top_percent": {"Yb 4f": 83, "O 2p": 15, "the rest": 1}, "shares_within_0.3_eV_of_the_conduction_band_bottom_percent": {"Yb 4f": 93, "O 2p": 6, "the rest": 1}, "shares_of_the_highest_filled_state_percent": {"Yb 4f": 74, "O 2p": 25, "the rest": 1}, "shares_of_the_lowest_empty_state_percent": {"Yb 4f": 95, "O 2p": 4, "the rest": 1}, "other_spins_edge_below_the_valence_band_top_eV": 0.56, "other_spins_edge_above_the_conduction_band_bottom_eV": 2.85, "top_and_bottom_have_opposite_spins": false}, "ground_state": {"method": "r²SCAN", "program": "our DFT code", "energy_above_hull_meV_per_atom": 4, "magnetic_order": "ferromagnetic", "kind_of_order_is_decided_in_this_method": false}, "notes_on_the_results": {"notes": ["The remaining notes are on the crystal's structure and ground state.", "The magnetic order is undecided, since the lowest states are too close to rank with confidence.", "The gap depends on the order: in r²SCAN and on the same k-points, another state, with opposed spins and no net moment, has a gap that is 0.06 eV wider."]}, "run_times": {"this_property": ["Our DFT code, r²SCAN single point with density of states (11 atoms, 6×6×6 k-mesh, 1,200-point k-mesh for the density of states, spin-polarised): 3.2 min on 16 vCPUs (Intel Xeon)."]}}